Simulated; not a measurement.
{"formula": "Mg3CdPo4", "space_group": "P-43m", "property": "spin–orbit splittings at the band edges", "method": {"name": "r²SCAN with spin–orbit coupling", "program": "dft", "known_error": "In our tests on 11 semiconductors with no atom heavier than tellurium, r²SCAN's split-off energies were typically 5% under the measured ones (in Carrier and Wei, arXiv:cond-mat/0403409), while its gaps are usually too narrow, and its spin splittings have had only one test against measurement (Sakano et al., arXiv:1205.3005)."}, "notes": ["The bands, and so the gap, were made self-consistent with spin–orbit coupling, with no atom moved.", "The remaining notes are on the crystal's structure and ground state.", "Nearly all the compounds of Po from which the hull is built are copies of like elements' compounds, so a missing competing phase is likelier than usual.", "The ground state's two gaps alone don't show whether spin–orbit coupling has inverted the bands.", "Without spin–orbit coupling, the gap in r²SCAN+rVV10 of a compound of Pb, Bi or Po can be far wider than the real one, as it is in PbTe and Bi₂Te₃.", "With spin–orbit coupling a gap in r²SCAN+rVV10 is usually too narrow, unless the bands are inverted, so it needn't be nearer the real one than the gap without."], "caution": "Some of these results are doubtful; see the notes after them.", "values": {"r²SCAN_gap_without_the_coupling_eV": 1.27, "r²SCAN_gap_with_the_coupling_eV": 0.56, "valence_top_at": "Γ", "conduction_bottom_at": "Γ", "valence_spin_splitting_meV": 0, "conduction_spin_splitting_meV": 0, "conduction_spin_splitting_coefficient_α_eV_Å": "under 0.05"}, "structure": {"cell": {"a": 6.646}, "sites": [["Mg", "3c", 0, 0.5, 0.5], ["Cd", "1a", 0, 0, 0], ["Po", "4e", 0.2528, 0.2528, 0.2528]], "relaxed_in": "r²SCAN+rVV10", "starting_structure": "a guess, made by putting other elements into another crystal's structure, with its cell estimated from like compounds, by learned potentials and a fit to DFT's volumes"}, "ground_state": {"method": "r²SCAN+rVV10", "program": "dft", "energy_above_hull_meV_per_atom": 3, "magnetic_order": "none"}, "notes_on_the_results": {"notes": ["In so narrow a gap the coupling may have inverted the bands, which this calculation doesn't check.", "Without the coupling, the valence edge at Γ is a threefold level. With it, the second pair of levels there lies under 1 meV lower than the first, and the third 1.59 eV lower. The closest fit to one threefold level has a split-off energy of 1.59 eV. That doesn't count as a value, since without the coupling another level lies 1.39 eV lower, and the coupling here may be strong enough to mingle the two.", "Without the coupling, the conduction edge isn't a threefold level that lies clear of the other bands, so it gets no split-off energy.", "Spins at the valence edge: the band's two branches lie within 1 meV of each other. At Γ the level is fourfold, or nearly, so no one linear coefficient describes it.", "Spins at the conduction edge: the band's two branches lie within 1 meV of each other. Near Γ they have no splitting that is linear in k, or one with a coefficient under 0.05 eV Å."]}, "run_times": {"this_property": ["r²SCAN single point, 2 runs (8 atoms): 4 s (32 k-points) and 8 s (128 k-points) on 4 vCPUs (AMD EPYC).", "r²SCAN single point with band energies, 2 runs (8 atoms, 32 k-points): 5 s (bands at 2 k-points) and 11 s (bands at 19 k-points) on 4 vCPUs (AMD EPYC).", "r²SCAN+SOC single point with band energies (8 atoms, 32 k-points, with a search for the band edges over many further k-points): 98 s on 16 vCPUs (Intel Xeon).", "Together these used 28 vCPU-minutes."]}}